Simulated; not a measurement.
{"formula": "SrMg3SiN4", "space_group": "I4_1/a", "property": "point defect", "of": {"defect": "Li on Sr's site"}, "method": {"name": "DD-RSH-CAM supercell at one k-point, with the atoms held where r²SCAN left them after a search in PBEsol, and corrected for its size", "program": "VASP 6.6.1, with our DFT code for the band gap and the permittivities, and pydefect 0.10.1 for the correction", "known_error": "Four deep acceptors' levels were 0.4 to 1.2 eV deeper than measured."}, "notes": ["Charges from +1 to −1 were calculated, in a supercell of 72 atoms whose images lie 10.6 Å apart. There, at one mean-value k-point, away from Γ, VASP relaxed eight defect structures with PBEsol, and then, with r²SCAN, the best at each charge that the defect held. A relaxation stops, often at its first step in the second functional, once it is predicted to gain under 4 meV more in the first or 8 meV in the second, and that gain is counted. One that runs out of steps may have up to 50 meV left. The size correction (after Kumagai and Oba) uses a static permittivity of 16.7 to 17.1 by axis.", "Only the nearest neighbours are listed, so longer bonds may be left out.", "The remaining notes are on the crystal's structure and ground state.", "The gap in r²SCAN is typically 20 to 30% too narrow, by our tests."], "values": {"host_band_gap_eV": 4.41, "stable_charges": [0, -1], "further_charges_may_be_stable": true, "transition_levels": [{"charges": "0/-1", "above_valence_band_eV": 0.93, "below_conduction_band_eV": 3.48}]}, "structure": {"origin_choice": 2, "cell": {"a": 11.519, "c": 13.543}, "sites": [["Sr", "16f", 0.2393, 0.0113, 0.3248], ["Mg", "16f", 0.0032, 0.3898, 0.8204], ["Mg", "16f", 0.0213, 0.4104, 0.5604], ["Mg", "16f", 0.0264, 0.4044, 0.0621], ["Si", "16f", 0.0358, 0.427, 0.3064], ["N", "16f", 0.0436, 0.096, 0.4171], ["N", "16f", 0.0531, 0.0767, 0.2001], ["N", "16f", 0.0804, 0.0749, 0.6856], ["N", "16f", 0.0934, 0.086, 0.9485]], "relaxed_in": "r²SCAN", "starting_structure": "a measured one from the Crystallography Open Database"}, "ground_state": {"method": "r²SCAN", "program": "our DFT code", "energy_above_hull_meV_per_atom": 0, "magnetic_order": "none"}, "notes_on_the_results": {"notes": ["VASP then ran DD-RSH-CAM on two of the defect's structures and on the perfect cell, with the atoms held. Those are the states that were stable in r²SCAN or might become so, and the hybrid hasn't tested any other charge. The valence-band top is the perfect cell's highest level, moved by r²SCAN's step from its k-point to the true top, and the gap of 4.4 eV is DD-RSH-CAM's by our DFT code. DD-RSH-CAM's share of exact exchange falls from 100% at short range to 22% at long range, which is the inverse of the crystal's electronic permittivity, and is half way between at 0.4 Å.", "As the Fermi level rises through the gap, the defect's charge goes from 0 to −1. (0/−1) lies 0.93 eV above the valence-band top and 3.48 eV below the conduction-band bottom. No positive state was found to be stable in the gap (but no starting structure put a second hole into the first one's distortion).", "Counting from the valence-band top, the study from r²SCAN's energies, in HSE06's gap of 3.8 eV, has (0/−1) at 0.61 eV. That puts (0/−1) 3.15 eV below HSE06's conduction-band bottom. That study's energy at a charge of 0 isn't plain r²SCAN's, whose self-interaction tends to spread a carrier. The trapped hole's energy is taken from its orbital, as calculated in the same structure without that carrier.", "At a charge of −1, it has 7 N at 2.63 to 3.18 Å, 4 Mg at 3.03 to 3.17 Å, 1 Sr at 3.17 Å and 3 Si at 3.18 to 3.29 Å, where Sr had 7 N at 2.64 to 2.97 Å, 4 Mg at 3.17 to 3.27 Å and 3 Si at 3.20 to 3.26 Å. At a charge of 0, with one unpaired electron and 69% of the atoms' spin on two N, it has 4 N at 2.27 to 2.93 Å, 2 Mg at 2.74 to 3.01 Å and 1 Si at 2.74 Å, where Sr had 7 N at 2.64 to 2.97 Å, 1 Mg at 3.17 Å and 2 Si at 3.21 Å (of which 2 Si are now 3.45 to 3.73 Å away and 3 N are now 2.95 to 3.48 Å away), and lies 0.6 Å off the site.", "With self-interaction taken out, the study in r²SCAN traps a hole 0.61 eV from the valence-band top, at a charge of 0. Methods can differ by half an eV or more on such a carrier, even on one structure."]}, "run_times": {"this_property": ["Our DFT code, r²SCAN DFPT permittivity and Born charges with their ground state (72 atoms, 16 k-points, further k-points of its own for the field's response): 1.7 min on 16 vCPUs (AMD EPYC).", "Our DFT code, RPA@r²SCAN dielectric matrix at one q-point with its ground state (72 atoms, 1 k-point, 3,748 empty bands, 100 eV screening cutoff): 5.4 min on 16 vCPUs (Intel Xeon).", "Our DFT code, DD-RSH-CAM single point (72 atoms, 2×2×2 k-mesh): 2.1 min on 32 vCPUs (AMD EPYC).", "Our DFT code, DD-RSH-CAM's screened stand-in single point with band energies (72 atoms, 2×2×2 k-mesh, bands at 2 k-points): 4.5 min on 32 vCPUs (AMD EPYC).", "Our DFT code, r²SCAN single point (72 atoms, 16 k-points): 28 s on 4 vCPUs (Intel Xeon 6975P-C).", "Our DFT code, HSE06 single point with band energies (72 atoms, 2×2×2 k-mesh, bands at 2 k-points): 3.5 min on 32 vCPUs (AMD EPYC).", "Our DFT code, r²SCAN single point with band energies (72 atoms, 3×3×3 k-mesh, bands at 4 k-points): 13 s on 16 vCPUs (AMD EPYC).", "Our DFT code, r²SCAN DFPT Γ-point phonons, permittivity and Born charges with their ground state (72 atoms, 16 k-points, further k-points of its own for the field's response): 5.7 min on 16 vCPUs (AMD EPYC).", "pydefect, finite-size charge corrections, 16 runs: 2 to 4 s each on 4 vCPUs (AMD EPYC), summing to 40 s.", "Its runs, timed or not, include those on the perfect crystal, and the semilocal search for the defect's structures."]}}